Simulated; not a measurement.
{"formula": "TlIn2Br4", "space_group": "C2/m", "property": "relaxed structure and formation energy", "method": {"name": "r²SCAN+rVV10", "program": "our DFT code"}, "notes": ["The values with spin–orbit coupling rest on a further run, with no atom moved. All the others leave it out. In our tests on six compounds, our DFT code and VASP differed by 0.01 eV per atom on average in the coupling's effect on the formation energy.", "The hull is built from a list of measured and predicted phases of these elements, in the same method. Most of those were relaxed by a learned potential and then loosely by DFT, which in a few left the potential's cell as it was.", "Without spin–orbit coupling, which lowers free atoms of Tl, Pb, Bi and Po, the cohesive energy is too high.", "A label such as In1 counts that element's sites, in the structure's order.", "The formation energy is relative to hcp Tl, fcc In and solid Br₂.", "Our list of phases has no other structure of this formula, so none was compared.", "Without spin–orbit coupling, the gap in r²SCAN+rVV10 of a halide of Tl or Pb is typically about 10% too narrow."], "caution": "Some of these results are doubtful; see the notes after them.", "values": {"formation_energy_eV_per_atom": -0.805, "energy_above_hull_meV_per_atom": 89, "cohesive_energy_eV_per_atom": 2.74, "band_gap_eV": 1.7, "gap_is_direct": false, "least_direct_gap_eV": 1.99, "density_g_per_cm3": 4.99, "volume_Å3_per_atom": 35.8, "magnetic_order": "none", "formation_energy_with_spin_orbit_eV_per_atom": -0.776, "band_gap_with_spin_orbit_eV": 1.67, "least_direct_gap_with_spin_orbit_eV": 1.98, "dimensions_of_bonding": 3, "is_polar": false, "nearest_neighbours_Å": {"In–Br": 2.7, "Tl–Br": 3.05}, "neighbours": {"Tl": "7 Br at 3.05 to 3.63 Å [1 more Br at 4.32 Å]", "In1": "6 Br (2 at 3.09 and 4 at 3.60 Å, the nearest two 180° apart)", "In2": "6 Br (2 at 2.70 and 4 at 2.71 Å) [InBr₆ octahedron, angles 85 to 95°]", "In3": "6 Br (2 at 3.23, 2 at 3.25 and 2 at 3.29 Å)", "Br1": "3 In (1 at 2.70 and 2 at 3.23 Å) and 1 Tl at 3.30 Å", "Br2": "2 Tl at 3.05 and 3.27 Å and 3 In (1 at 3.09 and 2 at 3.25 Å)", "Br3": "3 In (1 at 2.71, 1 at 3.29 and 1 at 3.60 Å) and 2 Tl at 3.39 and 3.63 Å"}, "lowest_mixture_of_other_formulas": [{"formula": "TlInBr3", "space_group": "P-3", "share_of_atoms": 0.714, "formation_energy_eV_per_atom": -0.956, "structure_is_by_analogy": true}, {"formula": "InBr", "space_group": "Cmcm", "share_of_atoms": 0.286, "formation_energy_eV_per_atom": -0.741, "structure_is_from": "the Materials Project"}], "energy_above_that_mixture_meV_per_atom": 89}, "structure": {"cell": {"a": 13.237, "b": 10.326, "c": 9.875, "beta": 132.05}, "sites": [["Tl", "4i", 0.3815, 0, 0.6087], ["In", "2a", 0, 0, 0], ["In", "2c", 0, 0, 0.5], ["In", "4e", 0.25, 0.25, 0], ["Br", "4i", 0.2633, 0, 0.8153], ["Br", "4i", 0.3125, 0, 0.2457], ["Br", "8j", 0.0646, 0.1767, 0.3651]], "relaxed_in": "r²SCAN+rVV10", "before_relaxation": {"source": "a calculated one from the Alexandria database", "space_group": "C2/m", "cell": {"a": 14.085, "b": 10.523, "c": 9.51, "beta": 128.02}, "sites": [["Tl", "4i", 0.4242, 0, 0.6458], ["In", "2a", 0, 0, 0], ["In", "2c", 0, 0, 0.5], ["In", "4e", 0.25, 0.25, 0], ["Br", "4i", 0.2424, 0, 0.7701], ["Br", "4i", 0.296, 0, 0.2436], ["Br", "8j", 0.0353, 0.18, 0.3269]]}}, "notes_on_the_results": {"notes": ["DFT reaches this structure both by itself and after a learned potential has taken the relaxation's first steps. No distortion of lower symmetry was looked for, except any that an order of spins or orbitals brings, so the crystal may be unstable against one.", "The crystal's relaxation moved far from the starting structure.", "Through its 7 Br, Tl shares faces with 2 In, edges with 3 Tl and 2 In, and corners with 11 In. Through its 6 Br, In1 shares faces with 2 Tl, edges with 6 In, and corners with 6 Tl. Through its 6 Br, In2 shares faces with 2 Tl, edges with 6 In, and corners with 4 Tl. Through its 6 Br, In3 shares edges with 2 Tl and 6 In, and corners with 6 Tl.", "No moments survive from a start with parallel spins.", "The band gap is indirect, from the zone-boundary point k = (0, 0, 0.5) to the zone-boundary point k = (0.5, 0.5, −0.5). The least direct gap lies at a point near k = (0.05, 0.64, −0.03). Here k is in the reciprocal axes of the conventional cell."], "on_the_method": {"known_error": "On compounds with a large volume per atom in our tests, it missed measured formation enthalpies by 0.06 eV per atom and volumes by 1.7% on average. Its competing phases and elements may have used any of our builds. Put on one zero, their energies agreed within 0.13 meV per atom in nine of ten, but about one magnetic run in fifty ended in another state."}}, "run_times": {"relaxation_and_ground_state": ["The learned potential PET-MAD, first guess at the structure, which DFT may not use (14 atoms): 9 s on 4 vCPUs (AMD EPYC).", "Our DFT code, r²SCAN+rVV10 single point (14 atoms, 24 k-points, spin-polarised): 9 s on 16 vCPUs (Intel Xeon).", "Our DFT code, r²SCAN+rVV10 single point, 2 runs (14 atoms): 12 s (16 k-points) and 37 s (18 k-points, spin-polarised) on 4 vCPUs (Intel Xeon).", "Our DFT code, r²SCAN+rVV10 relaxation, 4 runs (14 atoms): from 14 s (72 k-points, 2 steps) to 27 s (16 k-points, 12 steps) on 16 vCPUs (Intel Xeon), summing to 81 s.", "Our DFT code, r²SCAN+rVV10 single point with band energies, 3 runs (14 atoms, 24 k-points): from 14 s (bands at 30 k-points) to 21 s (bands at 75 k-points) on 16 vCPUs (Intel Xeon), summing to 54 s.", "Our DFT code, r²SCAN+rVV10+SOC single point with band energies (14 atoms, 16 k-points, bands at 13 k-points): 23 s on 16 vCPUs (Intel Xeon).", "Together these used 48 vCPU-minutes."]}}